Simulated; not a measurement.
{"material": "amorphous SiO₂/largely crystalline HfO₂ with an oxide layer of 75% W and 25% Na", "family": "dipole layers between amorphous silica and largely crystalline hafnia", "design": {"dopant": "W", "codopant": "Na", "share": 25}, "added_cations_1e14_per_cm2": {"Na": 1.81, "W": 5.44}, "method": "Learned potentials made this structure. NEP89 quenched the two films, and PET-MAD relaxed them, and then, with every mass set to 25 u, melted the middle of the stack at 5000 K, held it at 3200 K for 4.5 ps, cooled it to 1400 K in 9 ps and then to 100 K, and relaxed it. r²SCAN at 500 eV (PAW, Γ point, dipole correction) then relaxed it for up to 12 steps, towards 0.12 eV/Å. Atoms tagged 0 stayed where the potentials put them, and those tagged 2 moved as one body. The undoped stacks' and crystalline oxides' values were calculated beforehand in the DFT code, with the same PAW files. A threshold shift is the vacuum step of a blank, which is the same stack with a layer of HfO₂, less this stack's.", "check_against_measurements": "This method missed its check: for six elements, differences between mean shifts were 0.32 V off, where 0.25 was allowed and predicting no change gives 0.44. That supports a large change's direction, and not its size. The other quantities are unchecked. No measured shift was compared for Na. No measured shift was compared for W.", "limits": "There is no silicon channel, gate metal or fixed charge, and the layer was put at the interface by hand. The potentials have no explicit long-range electrostatics. PET-MAD's energies favour large dipoles more than r²SCAN's do, so it probably exaggerates differences between layers. The slab's free faces can set its gap. The melt's height is fixed by an assumed volume for each oxide, which the added thickness mostly repeats.", "note": "This is one small glass. Its step scatters from glass to glass by 0.6 to 1.2 V, depending on the layer, so only the mean of many is a prediction. A state's shares are as the DFT code divides it among the atoms, and another division would give other shares.", "zero_of_the_shifts": "The blank only adds HfO₂ to HfO₂, which should shift nothing, yet its vacuum step lies 0.26 ± 0.05 V from that of the stack with no layer, for an unknown cause. So the zero of these shifts is unsure by about that much, and those from the blank were mostly more negative than the measured ones.", "threshold_shift_of_all_cells_V": {"mean": -0.614, "standard_error": 0.08, "cells": 126, "mean_from_the_stack_with_no_layer": -0.355}, "r2SCAN": {"vacuum_step_hafnia_less_silica_eV": -0.909, "slab_gap_eV": 3.569, "highest_filled_state_shares": {"O": 0.96, "Si": 0.03, "Hf": 0.01, "W": 0.01, "Na": 0.0}, "lowest_empty_state_shares": {"O": 0.4, "Si": 0.01, "Hf": 0.02, "W": 0.56, "Na": 0.0}, "threshold_shift_V": -0.718, "largest_force_left_eV_per_angstrom": 0.075, "dopants": {"Na": {"effective_coordination_number": 4.31, "oxygen_bond_angstrom": 2.279, "share_of_its_oxygens_on_Si": 0.4, "share_of_its_oxygens_on_Hf": 0.0}, "W": {"effective_coordination_number": 4.24, "oxygen_bond_angstrom": 1.811, "share_of_its_oxygens_on_Si": 0.19, "share_of_its_oxygens_on_Hf": 0.46}}, "Si_O_Si_bridges": 43, "oxygens_on_one_Si": 10, "O_O_bonds": 0}, "structure_from_the_learned_potentials": {"cell_angstrom": [10.5, 10.5, 30.0], "elements": "O O O Si O Si Si Si O O O O O O Si O Si Si O O O O O O Si O Si O O Si Si Si O Si O O O Si Si O O O O O O O O Si O O O Si O Si O O O O O O Si O Si O Si O Si O Si O Si O O O O O O O Hf O O O O O O Hf Hf Hf O Hf O Hf O O Hf O O O O O O O O O O Hf O O Hf O O O O Hf O Hf Hf O O O O Hf O Hf O O Hf O O O Hf Hf O O Hf Hf Hf Hf O Hf Hf O O Hf O W O O Na O O W W O O O O W O O O Na W W O O O O O O O", "tags": "101000111111111001111000110001010101111100111011101011100000001001110000112112112122122211111222121211211222112211112222212112211111212222212221111111111111111111111111111", "positions_angstrom": [[5.102, 7.431, 11.404], [4.009, 0.845, 5.769], [2.257, 1.363, 9.997], [4.506, 9.771, 5.884], [3.148, 3.468, 6.237], [2.521, 4.906, 6.833], [3.694, 5.016, 9.781], [9.881, 4.418, 9.82], [6.45, 0.13, 12.281], [7.438, 6.392, 10.737], [6.728, 9.573, 14.906], [8.689, 8.711, 12.771], [10.373, 5.888, 10.122], [5.574, 4.361, 21.177], [1.696, 9.288, 12.903], [4.399, 2.02, 8.129], [7.486, 9.611, 6.076], [3.741, 2.019, 9.688], [2.701, 0.092, 13.02], [4.737, 1.37, 10.745], [7.237, 1.712, 10.214], [7.993, 0.663, 5.934], [10.472, 0.589, 6.319], [8.596, 8.468, 5.661], [6.148, 0.608, 10.759], [5.285, 5.219, 9.929], [9.773, 7.464, 6.217], [3.448, 8.718, 5.173], [9.188, 4.302, 8.347], [2.271, 1.563, 13.513], [3.411, 1.947, 6.832], [7.881, 5.218, 11.793], [0.634, 7.739, 5.328], [8.716, 1.209, 9.744], [2.069, 1.305, 7.49], [2.796, 8.165, 12.478], [0.462, 7.122, 12.512], [9.451, 9.64, 11.639], [0.439, 7.122, 10.943], [8.717, 4.08, 10.923], [2.666, 6.396, 6.125], [0.243, 10.16, 8.714], [9.719, 8.231, 10.437], [0.796, 3.635, 10.018], [10.123, 2.977, 14.774], [9.349, 5.873, 6.144], [5.903, 9.839, 9.79], [3.719, 6.915, 12.102], [1.438, 7.858, 9.804], [8.902, 1.745, 8.213], [3.441, 3.504, 10.206], [9.834, 4.478, 6.858], [2.992, 5.968, 10.93], [1.068, 2.193, 10.727], [10.041, 1.676, 10.556], [1.863, 9.152, 7.013], [10.144, 7.732, 7.794], [6.03, 9.548, 5.303], [9.42, 3.087, 6.053], [0.948, 4.583, 7.007], [9.185, 1.55, 6.612], [3.348, 5.159, 8.19], [5.926, 6.663, 10.238], [7.209, 9.273, 7.638], [2.166, 7.961, 5.899], [9.077, 0.556, 12.613], [0.154, 8.568, 9.074], [4.16, 0.386, 20.949], [1.078, 0.036, 7.374], [4.611, 9.432, 7.482], [5.838, 8.989, 8.436], [5.655, 7.423, 8.825], [9.089, 10.22, 15.111], [3.45, 2.5, 14.088], [1.595, 4.314, 24.775], [7.951, 7.758, 20.279], [9.551, 9.488, 19.046], [4.034, 0.805, 24.824], [9.408, 7.257, 14.036], [5.42, 7.789, 21.146], [1.63, 2.567, 22.818], [7.367, 1.78, 14.324], [1.594, 0.814, 24.771], [6.846, 7.808, 24.775], [0.294, 0.735, 21.173], [5.471, 4.308, 23.301], [0.223, 4.31, 23.299], [8.14, 6.057, 24.399], [9.394, 2.582, 19.604], [7.57, 2.592, 20.58], [8.971, 7.616, 16.127], [6.438, 4.517, 17.433], [5.701, 5.713, 18.976], [4.036, 4.307, 24.825], [5.471, 0.806, 23.302], [9.284, 0.81, 24.827], [0.027, 4.008, 17.626], [1.632, 9.558, 22.817], [5.428, 3.847, 15.43], [9.287, 4.309, 24.825], [2.65, 8.35, 20.645], [0.027, 8.001, 21.279], [9.603, 2.562, 23.009], [10.485, 5.754, 15.14], [1.367, 1.15, 14.84], [8.138, 9.556, 24.4], [9.608, 9.562, 23.011], [4.355, 2.556, 23.012], [2.332, 1.37, 20.905], [1.792, 0.841, 19.102], [6.881, 6.059, 22.816], [9.606, 6.059, 23.006], [8.234, 4.537, 20.847], [10.348, 0.872, 19.027], [2.958, 5.864, 19.753], [5.84, 5.43, 14.194], [8.137, 2.559, 24.402], [4.356, 9.556, 23.009], [6.882, 9.553, 22.818], [6.846, 4.311, 24.772], [1.596, 7.807, 24.769], [8.964, 7.642, 18.097], [1.632, 6.055, 22.813], [1.338, 6.538, 20.608], [8.145, 4.316, 16.171], [4.356, 6.056, 23.009], [0.22, 0.812, 23.302], [7.934, 0.611, 20.716], [0.451, 4.739, 20.988], [2.942, 3.046, 20.321], [8.878, 9.341, 20.971], [6.897, 6.027, 20.522], [9.288, 7.807, 24.822], [6.721, 3.061, 18.891], [0.223, 7.808, 23.297], [5.474, 7.806, 23.302], [2.887, 6.056, 24.397], [2.886, 2.558, 24.4], [4.036, 7.806, 24.826], [4.174, 4.4, 19.63], [2.888, 9.555, 24.399], [6.88, 2.557, 22.819], [6.843, 0.807, 24.772], [9.742, 4.628, 19.391], [0.918, 9.364, 16.877], [6.421, 8.018, 15.987], [3.634, 1.448, 16.637], [0.604, 9.772, 11.766], [9.303, 2.778, 12.778], [0.068, 6.55, 19.0], [1.375, 2.297, 12.334], [9.938, 4.251, 15.92], [7.634, 0.199, 13.749], [4.754, 8.426, 16.03], [8.612, 10.192, 10.298], [7.081, 7.081, 14.32], [4.54, 9.114, 18.815], [4.241, 9.055, 20.49], [8.87, 5.671, 12.966], [0.825, 9.067, 14.274], [10.202, 1.181, 17.041], [3.224, 9.777, 17.127], [0.249, 10.496, 15.727], [3.707, 3.037, 15.964], [7.042, 8.383, 17.649], [4.428, 3.856, 17.672], [6.02, 6.162, 16.273], [6.613, 4.591, 12.574], [4.164, 6.076, 13.422], [2.176, 3.835, 16.07], [8.148, 5.731, 18.524]]}, "structure_after_r2SCAN": {"cell_angstrom": [10.5, 10.5, 30.0], "elements": "O O O Si O Si Si Si O O O O O O Si O Si Si O O O O O O Si O Si O O Si Si Si O Si O O O Si Si O O O O O O O O Si O O O Si O Si O O O O O O Si O Si O Si O Si O Si O Si O O O O O O O Hf O O O O O O Hf Hf Hf O Hf O Hf O O Hf O O O O O O O O O O Hf O O Hf O O O O Hf O Hf Hf O O O O Hf O Hf O O Hf O O O Hf Hf O O Hf Hf Hf Hf O Hf Hf O O Hf O W O O Na O O W W O O O O W O O O Na W W O O O O O O O", "tags": "101000111111111001111000110001010101111100111011101011100000001001110000112112112122122211111222121211211222112211112222212112211111212222212221111111111111111111111111111", "positions_angstrom": [[5.114, 7.386, 11.397], [4.009, 0.845, 5.769], [2.273, 1.317, 9.976], [4.506, 9.771, 5.884], [3.148, 3.468, 6.237], [2.521, 4.906, 6.833], [3.688, 5.0, 9.769], [9.916, 4.395, 9.792], [6.44, 0.109, 12.246], [7.45, 6.348, 10.671], [6.638, 9.581, 14.788], [8.663, 8.682, 12.699], [10.451, 5.84, 10.127], [5.226, 4.517, 20.977], [1.702, 9.291, 12.838], [4.399, 2.02, 8.129], [7.486, 9.611, 6.076], [3.739, 2.013, 9.682], [2.7, 0.1, 12.936], [4.739, 1.401, 10.755], [7.242, 1.698, 10.208], [7.993, 0.663, 5.934], [10.472, 0.589, 6.319], [8.596, 8.468, 5.661], [6.131, 0.616, 10.743], [5.279, 5.192, 9.912], [9.773, 7.464, 6.217], [3.448, 8.718, 5.173], [9.188, 4.302, 8.347], [2.257, 1.566, 13.43], [3.411, 1.947, 6.832], [7.884, 5.173, 11.725], [0.634, 7.739, 5.328], [8.713, 1.191, 9.731], [2.069, 1.305, 7.49], [2.802, 8.161, 12.431], [0.463, 7.119, 12.494], [9.442, 9.61, 11.585], [0.46, 7.109, 10.924], [8.754, 4.046, 10.884], [2.666, 6.396, 6.125], [0.243, 10.16, 8.714], [9.716, 8.19, 10.403], [0.808, 3.565, 9.893], [10.043, 2.986, 14.683], [9.349, 5.873, 6.144], [5.877, 9.854, 9.776], [3.705, 6.894, 12.062], [1.448, 7.862, 9.786], [8.902, 1.745, 8.213], [3.413, 3.494, 10.195], [9.834, 4.478, 6.858], [2.975, 5.973, 10.883], [1.071, 2.158, 10.667], [10.04, 1.648, 10.536], [1.863, 9.152, 7.013], [10.144, 7.732, 7.794], [6.03, 9.548, 5.303], [9.42, 3.087, 6.053], [0.948, 4.583, 7.007], [9.185, 1.55, 6.612], [3.348, 5.159, 8.19], [5.928, 6.633, 10.214], [7.209, 9.273, 7.638], [2.166, 7.961, 5.899], [9.074, 0.523, 12.549], [0.16, 8.569, 9.066], [3.842, 0.532, 20.75], [1.078, 0.036, 7.374], [4.611, 9.432, 7.482], [5.838, 8.989, 8.436], [5.655, 7.423, 8.825], [9.043, 10.114, 15.008], [3.439, 2.511, 13.973], [1.234, 4.443, 24.556], [7.643, 7.847, 20.087], [9.25, 9.59, 18.837], [3.673, 0.934, 24.606], [9.342, 7.234, 13.97], [5.069, 7.937, 20.928], [1.269, 2.696, 22.6], [7.397, 1.772, 14.275], [1.233, 0.943, 24.553], [6.486, 7.937, 24.557], [-0.036, 0.855, 20.96], [5.111, 4.437, 23.083], [-0.138, 4.439, 23.081], [7.779, 6.186, 24.181], [9.056, 2.67, 19.386], [7.262, 2.68, 20.414], [8.828, 7.614, 16.011], [6.26, 4.557, 17.286], [5.444, 5.803, 18.769], [3.676, 4.436, 24.607], [5.11, 0.935, 23.084], [8.923, 0.939, 24.609], [-0.07, 4.023, 17.559], [1.271, 9.687, 22.599], [5.348, 3.791, 15.339], [8.926, 4.438, 24.606], [2.303, 8.52, 20.372], [-0.303, 8.114, 21.061], [9.242, 2.69, 22.791], [10.418, 5.769, 15.091], [1.336, 1.169, 14.746], [7.777, 9.686, 24.182], [9.247, 9.691, 22.793], [3.994, 2.686, 22.793], [2.02, 1.539, 20.709], [1.483, 1.063, 18.913], [6.521, 6.188, 22.598], [9.245, 6.188, 22.787], [7.934, 4.617, 20.68], [10.048, 0.985, 18.841], [2.66, 6.028, 19.544], [5.788, 5.336, 14.078], [7.776, 2.688, 24.184], [3.995, 9.685, 22.791], [6.522, 9.682, 22.6], [6.485, 4.44, 24.554], [1.235, 7.936, 24.55], [8.698, 7.703, 17.952], [1.272, 6.184, 22.594], [1.038, 6.666, 20.408], [8.065, 4.347, 16.075], [3.996, 6.185, 22.79], [-0.14, 0.941, 23.083], [7.621, 0.712, 20.527], [0.149, 4.844, 20.807], [2.67, 3.208, 20.152], [8.557, 9.446, 20.75], [6.601, 6.111, 20.338], [8.927, 7.936, 24.603], [6.396, 3.11, 18.74], [-0.138, 7.937, 23.078], [5.114, 7.935, 23.084], [2.526, 6.185, 24.179], [2.525, 2.687, 24.182], [3.675, 7.935, 24.607], [3.869, 4.564, 19.408], [2.527, 9.684, 24.181], [6.519, 2.686, 22.601], [6.482, 0.936, 24.554], [9.465, 4.693, 19.222], [0.864, 9.446, 16.811], [6.23, 8.001, 15.75], [3.49, 1.49, 16.553], [0.598, 9.75, 11.704], [9.303, 2.742, 12.694], [-0.214, 6.62, 18.813], [1.358, 2.305, 12.268], [9.864, 4.253, 15.837], [7.637, 0.192, 13.693], [4.552, 8.359, 15.666], [8.613, 10.16, 10.238], [6.981, 7.036, 14.162], [4.265, 9.274, 18.596], [3.911, 9.206, 20.26], [8.853, 5.647, 12.902], [0.845, 9.106, 14.216], [10.013, 1.226, 16.836], [3.165, 9.757, 16.728], [0.193, 10.516, 15.618], [3.558, 3.066, 15.855], [6.773, 8.385, 17.431], [4.185, 3.987, 17.478], [5.866, 6.144, 16.084], [6.615, 4.521, 12.472], [4.106, 5.996, 13.351], [1.994, 3.808, 15.867], [7.875, 5.782, 18.366]]}, "run_times": ["melt and quench of 2 cells with the learned potential PET-MAD, 64 runs (171 atoms): 2,325 to 6,696 s each on 4 vCPUs (AMD EPYC, Intel Xeon).", "r²SCAN relaxation, 127 runs (171 atoms): 141 to 1,203 s each on 16 vCPUs (AMD EPYC, Intel Xeon).", "HSE06 single point, 4 runs (171 atoms): 728 to 1,085 s each on 16 vCPUs (AMD EPYC, Intel Xeon)."]}